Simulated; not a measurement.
{"formula": "RbY(SO4)2", "space_group": "P2/c", "property": "band gap", "method": {"name": "HSE06, without phonons or spin–orbit coupling, but for the values that name the coupling", "program": "dft"}, "notes": ["Coordinates of k are in the reciprocal axes of the conventional cell."], "structure": {"cell": {"a": 8.809, "b": 5.151, "c": 7.686, "beta": 95.67}, "sites": [["Rb", "2e", 0, 0.19, 0.25], ["Y", "2f", 0.5, 0.1064, 0.25], ["S", "4g", 0.2831, 0.319, 0.8421], ["O", "4g", 0.1421, 0.3125, 0.9234], ["O", "4g", 0.2777, 0.1497, 0.685], ["O", "4g", 0.3225, 0.4119, 0.2965], ["O", "4g", 0.4166, 0.2075, 0.9579]], "relaxed_in": "r²SCAN", "starting_structure": "a guess, made by putting other elements into another crystal's structure, and relaxing or resizing it with learned potentials"}, "values": {"band_gap_eV": 7.86, "gap_type": "direct", "valence_top_at": "zone-boundary point k = (0.5, 0, 0)", "conduction_bottom_at": "zone-boundary point k = (0.5, 0, 0)", "least_direct_gap_eV": 7.86, "band_gap_with_spin_orbit_eV": 7.86}, "ground_state": {"method": "r²SCAN", "program": "dft", "energy_above_hull_meV_per_atom": 0, "band_gap_eV": 6.55, "magnetic_order": "none"}, "notes_on_the_results": {"notes": ["The conduction bands are as low at Γ, to within 0.01 eV.", "Spin–orbit coupling doesn't change the gap in r²SCAN on this structure, and so is taken not to change HSE06's."], "on_the_method": {"known_error": "In our tests on 19 crystals other than halides to which it gave over 6 eV, HSE06 missed the measured gap, mostly an edge of absorption, by 0.65 eV on average, and was usually too narrow."}}, "run_times": {"this_property": ["HSE06 single point with band energies (24 atoms, 18 k-points, bands at 8 k-points): 25 s on 16 vCPUs (Intel Xeon).", "r²SCAN+SOC single point with band energies (24 atoms, 32 k-points, with a search for the band edges over many further k-points): 24 s on 16 vCPUs (Intel Xeon).", "Together these used 13 vCPU-minutes.", "Of these, the runs added for a study of the band edges with spin–orbit coupling (methods run: r²SCAN+SOC) used 6.4 vCPU-minutes.", "A calculation may also rest on runs that weren't added for it."]}}